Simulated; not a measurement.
{"formula": "Eu2(C2O4)(HPO3)2·4H2O", "space_group": "P-1", "property": "band gap and magnetic moments under pressure", "method": {"name": "r²SCAN, from cells of slightly less and more volume with the shape and atoms relaxed, at 0 K", "program": "dft", "known_error": "In our tests of r²SCAN on nine mostly stiff crystals without moments, the gap's dE/d ln V was on average 1.0 eV from the measured one and its dE/dP 7 meV per GPa, though a soft crystal's error per GPa can be many times that, and those tests say nothing of a magnet's slopes."}, "notes": ["The remaining notes are on the crystal's structure and ground state.", "r²SCAN puts Eu's filled 4f levels too high, which narrows the gap of a compound of divalent Eu or closes it, and its volume can be 5% too small. It also binds trivalent Eu too weakly, by about 0.6 eV for each Eu atom beyond its usual error, in our test against measurement.", "Beside the open 4f shell of trivalent Ce, Eu or Yb, the gap in r²SCAN usually opens at the 4f levels, and was 4 to 8 times too narrow in our tests on five oxides.", "r²SCAN can choose the wrong magnetic order, or give one to a crystal that really has none."], "caution": "The crystal's structure or ground state is in some doubt; see the notes after the results.", "structure": {"cell": {"a": 6.562, "b": 6.962, "c": 7.596, "alpha": 110.26, "beta": 94.99, "gamma": 90.3}, "sites": [["Eu", "2i", 0.129, 0.2217, 0.4356], ["H", "2i", 0.1775, 0.5174, 0.8258], ["H", "2i", 0.2855, 0.3292, 0.8654], ["H", "2i", 0.3849, 0.7084, 0.2947], ["H", "2i", 0.5552, 0.1604, 0.9413], ["H", "2i", 0.5356, 0.7606, 0.8668], ["C", "2i", 0.0712, 0.9127, -0.0005], ["P", "2i", 0.328, 0.742, 0.4755], ["O", "2i", 0.0686, 0.7642, 0.8472], ["O", "2i", 0.1791, 0.932, 0.149], ["O", "2i", 0.1787, 0.5673, 0.4641], ["O", "2i", 0.1999, 0.936, 0.5339], ["O", "2i", 0.2053, 0.3722, 0.7708], ["O", "2i", 0.4349, 0.2215, 1.0008], ["O", "2i", 0.4775, 0.2385, 0.3951]], "relaxed_in": "r²SCAN", "starting_structure": "a measured one from the Crystallography Open Database"}, "values": {"gap_slope_with_pressure_meV_per_GPa": 46.5, "gap_slope_with_log_volume_eV": -1.64, "least_direct_gap_slope_with_log_volume_eV": -1.64, "log_moment_slope_with_log_volume": 0.09, "hydrostatic_bulk_modulus_GPa": 35.2}, "ground_state": {"method": "r²SCAN", "program": "dft", "energy_above_hull_meV_per_atom": 108, "band_gap_eV": 0.55, "magnetic_order": "ferromagnetic", "kind_of_order_is_decided_in_this_method": false}, "notes_on_the_results": {"notes": ["With 2% less and more volume (steps of 0.02 in ln V), and the shape and atoms relaxed, in the same magnetic order, the pressure changes by +0.73 and −0.68 GPa, which is a bulk modulus of 35.2 GPa. Each 1% of volume changes a by 0.22%, b by 0.21% and c by 0.71%, and the angles too.", "The r²SCAN gap changes by +32 meV when squeezed and by −33 meV when stretched, so dE/d ln V is −1.64 eV and dE/dP is 46.5 meV per GPa.", "The gap stays direct, so the least direct gap has nearly the same slope.", "The integral of the spin density's size, which is 0.42 μB per atom, changes by −0.16% when squeezed and by +0.19% when stretched, so d ln m/d ln V is 0.09. The net moment doesn't change.", "The remaining notes are on the crystal's structure and ground state.", "Its Eu has a moment of about 6 μB, which marks it as trivalent, or nearly so. The real trivalent ion has no moment in its ground state, since its orbital moment, which is left out here, cancels its spin. r²SCAN also puts its one empty majority-spin 4f level at or just above the Fermi level, which closes any real gap or makes it far too narrow.", "The magnetic order is undecided, since the lowest states are too close to rank with confidence.", "The gap depends on the order: in r²SCAN and on the same k-points, another state, with opposed spins and no net moment, has a gap that is 0.07 eV wider."]}, "run_times": {"this_property": ["r²SCAN relaxation in a fixed cell, 9 runs (30 atoms, 120 k-points, spin-polarised): from 67 s (4 steps) to 2.5 min (8 steps) on 16 vCPUs (AMD EPYC), summing to 15 min.", "r²SCAN single point with band energies, 3 runs (30 atoms, 120 k-points, bands at 85 k-points, spin-polarised): 37 to 47 s each on 16 vCPUs (AMD EPYC), summing to 2.0 min.", "Together these used 4.7 vCPU-hours."]}}